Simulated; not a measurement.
{"formula": "Li6NICl2", "space_group": "C2/m", "property": "refractive index and optical absorption", "method": {"name": "r²SCAN by independent particles, moved to HSE06's gap, without excitons, local fields, phonons or spin–orbit coupling", "program": "dft", "known_error": "In our tests on 54 crystals with direct gaps over 1.2 eV, it missed the refractive index measured below the gap by 3% on average, while Abbe numbers were about a quarter too high, and absorption near the edge was often only half the measured."}, "notes": ["If p, d or f levels of I form a band edge, spin–orbit coupling mixes them, which can brighten a weak or forbidden transition, though not one that parity forbids, and can shrink the spread between polarisations.", "The onsets share the error of HSE06's gap. In our tests on 150 semiconductors to which it gave 1 to 4 eV, HSE06 missed the measured gap by 0.3 eV on average, and was up to about 1 eV too narrow in ionic ones.", "The remaining notes are on the crystal's structure and ground state.", "The gap in r²SCAN is typically 20 to 30% too narrow, by our tests."], "structure": {"cell": {"a": 8.35, "b": 8.249, "c": 6.616, "beta": 125.64}, "sites": [["Li", "4i", 0.0996, 0, 0.8013], ["Li", "8j", 0.1744, 0.1686, 0.2178], ["N", "2a", 0, 0, 0], ["I", "2b", 0, 0.5, 0], ["Cl", "4h", 0, 0.222, 0.5]], "relaxed_in": "r²SCAN", "starting_structure": "a calculated one, made by putting other elements into a structure from the Materials Project or the Crystallography Open Database and relaxing it with the learned potential PET-OMat"}, "values": {"refractive_index_at_long_wavelengths": 1.8, "electronic_permittivity": 3.26, "refractive_index_at_589_nm": 1.86, "refractive_index_at_589_nm_by_polarisation": {"at 23° from c": 1.82, "along b": 1.87, "at 13° from a": 1.88}, "birefringence_at_long_wavelengths": 0.049, "birefringence_at_589_nm": 0.057, "abbe_number": 20, "onset_of_direct_absorption_at_1_per_μm_eV": 3.83, "onset_above_band_gap_eV": 0.18, "onset_of_direct_absorption_at_10_per_μm_eV": 4.34, "direct_absorption_at_589_nm_per_μm": 0, "efficiency_of_an_ideal_solar_cell_0.5_μm_thick_by_direct_absorption_percent": 0.2}, "ground_state": {"method": "r²SCAN", "program": "dft", "energy_above_hull_meV_per_atom": 25, "magnetic_order": "none"}, "notes_on_the_results": {"notes": ["Every transition is moved up by 0.59 eV, which makes the least direct gap 3.73 eV, as in HSE06. The band gap in HSE06 is 3.65 eV, and without phonons nothing is absorbed between the two.", "The transition across r²SCAN's least direct gap, at Γ, is weak: its Kane energy 2|p|²/m is 0.68 eV, as a mean over polarisations. The first transition at that point whose mean Kane energy is 1 eV or more lies 0.14 eV higher.", "Some polarisation reaches 1 per μm at 3.77 eV, and at 3.92 eV all of them do, a spread of 0.15 eV. The first polarisation lies at 6° from a and the last at 50° from c, 81° apart.", "Up to 11 eV, the mean ε₂, smoothed by 0.1 eV, has peaks of 3.2 at 5.6 eV, 3.7 at 7.7 eV and 5.0 at 9.5 eV."]}, "run_times": {"this_property": ["HSE06 single point with band energies (10 atoms, 32 k-points, bands at 3 k-points): 15 s on 16 vCPUs (Intel Xeon).", "r²SCAN single point with independent-particle optics (10 atoms, 100 k-points, 64 bands, k·p interpolation between the k-points): 51 s on 4 vCPUs (Intel Xeon).", "r²SCAN single point with independent-particle optics (10 atoms, 100 k-points, 1 k-point for the optics, 19 empty bands): 10 s on 4 vCPUs (Intel Xeon).", "Together these used 8.1 vCPU-minutes."]}}